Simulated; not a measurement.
{"formula": "BiGaRuO6", "space_group": "P4_2nm", "property": "refractive index and optical absorption", "method": {"name": "r²SCAN by independent particles, moved to HSE06's gap, without excitons, local fields, phonons or spin–orbit coupling", "program": "dft", "known_error": "We have no test on magnets, and in our tests on 54 other crystals with direct gaps over 1.2 eV, it missed the refractive index measured below the gap by 3% on average."}, "notes": ["Spin–orbit coupling, which is left out, may change the gap and this spectrum.", "The onsets share the error of HSE06's gap. In our one test on a magnet of a 4d or 5d metal HSE06's gap was about 2 eV wider than the measured one, and in 44 magnetic insulators of 3d metals it missed by 0.7 eV on average.", "The remaining notes are on the crystal's structure and ground state.", "The magnetic orders were compared without spin–orbit coupling, which is strong on Ru, and can change which is lowest.", "r²SCAN can choose the wrong magnetic order, or give one to a crystal that really has none."], "caution": "Some of these results are doubtful; see the notes after them.", "values": {"refractive_index_at_long_wavelengths": 3.07, "electronic_permittivity": 9.44, "refractive_index_at_589_nm": 2.64, "refractive_index_at_589_nm_by_polarisation": {"across c": 2.97, "along c": 2.29}, "birefringence_at_long_wavelengths": 1.063, "birefringence_at_589_nm": 0.681, "abbe_number": null, "onset_of_direct_absorption_at_1_per_μm_eV": 1.09, "onset_above_band_gap_eV": 0.02, "onset_of_direct_absorption_at_10_per_μm_eV": 1.47, "direct_absorption_at_589_nm_per_μm": 19, "efficiency_of_an_ideal_solar_cell_0.5_μm_thick_by_direct_absorption_percent": 31.8}, "structure": {"cell": {"a": 4.68, "c": 9.48}, "sites": [["Bi", "2a", 0, 0, 0], ["Ga", "2a", 0, 0, 0.3314], ["Ru", "2a", 0, 0, 0.6664], ["O", "4c", 0.1785, 0.1785, 0.498], ["O", "4c", 0.1974, 0.1974, 0.8185], ["O", "4c", 0.2023, 0.2023, 0.1757]], "relaxed_in": "r²SCAN", "starting_structure": "a calculated one from the Alexandria database"}, "ground_state": {"method": "r²SCAN", "program": "dft", "energy_above_hull_meV_per_atom": 42, "magnetic_order": "antiferromagnetic"}, "notes_on_the_results": {"notes": ["Every transition is moved up by 0.78 eV, which makes the least direct gap 1.09 eV, as in HSE06. That is also its band gap, to within 0.02 eV.", "The transition across r²SCAN's least direct gap is weak: its Kane energy 2|p|²/m is 0.66 eV, as a mean over polarisations (0.00 across c and 2.0 along c). That is summed over the 2 transitions within about 0.03 eV of the lowest. The first transition at that point whose mean Kane energy is 1 eV or more lies 0.21 eV higher.", "Some polarisation reaches 1 per μm at 1.09 eV, and at 1.41 eV all of them do, a spread of 0.32 eV. By axis, it is first reached at 1.41 eV across c and 1.09 eV along c.", "Up to 8 eV, the mean ε₂, smoothed by 0.1 eV, has peaks of 9.6 at 1.9 eV, 5.9 at 2.7 eV, 7.8 at 3.8 eV and 5.6 at 7.7 eV.", "Light of 589 nm lies above the direct gap, so the index there is the real part of a complex one, which we haven't tested and which can change fast with the wavelength. The mean index doesn't rise from 656 nm to 486, where it is 3.18 and 2.91, so it has no Abbe number.", "Sunlight (AM1.5G) offers 44.7 mA/cm² above the band gap of 1.08 eV, of which a film 500 nm thick on a mirror, with no reflection at its front, absorbs 44.0. With only the radiative loss of a perfect absorber with that gap, a film's efficiency would be 31.8%. That is as uncertain as the absorption near the edge.", "The shift exceeds the gap that it corrects, so the strength of the absorption near the edge is uncertain. Where that absorption is strong, the index is uncertain too, even at long wavelengths. In a magnet one shift for all transitions is crude, and those within an ion's own shell, which colour many such crystals, are missing. With Bi, spin–orbit coupling could lower the edge by anything from almost nothing to about 1.2 eV, and no value from this spectrum is corrected for that. If p, d or f levels of Bi form a band edge, spin–orbit coupling mixes them, which can brighten a weak or forbidden transition, though not one that parity forbids, and can shrink the spread between polarisations.", "HSE06 can hold up moments and open a false gap in a compound of a 4d or 5d metal that is really a metal, as many ruthenates and molybdates are.", "The remaining notes are on the crystal's structure and ground state.", "The ground state's band edges weren't searched for again with spin–orbit coupling, so its gap with that may be too wide.", "Without a U, the gap in r²SCAN of a compound with moments on an open d shell can be several times too narrow."]}, "run_times": {"this_property": ["HSE06 single point with band energies (36 atoms, 32 k-points, bands at 5 k-points, spin-polarised): 92 s on 32 vCPUs (AMD EPYC).", "r²SCAN single point with independent-particle optics (36 atoms, 256 k-points, 275 bands, k·p interpolation between the k-points, spin-polarised): 2.9 min on 16 vCPUs (AMD EPYC).", "r²SCAN single point with independent-particle optics (36 atoms, 256 k-points, 1 k-point for the optics, 61 empty bands, spin-polarised): 73 s on 16 vCPUs (AMD EPYC).", "Together these used 1.9 vCPU-hours."]}}